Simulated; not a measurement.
{"formula": "NbCo5", "space_group": "Cmmm", "property": "magnetocrystalline anisotropy and orbital moments", "method": {"name": "r²SCAN with spin–orbit coupling, in the projected form, by second variation, summed by tetrahedra", "program": "dft", "known_error": "On 20 ferromagnetic metals in our tests, given their measured structures and orders, it had the measured easy direction for 16 and the anisotropy constant within a factor of two for 10, but another order can reverse its sign. r²SCAN has no unique form for spins that can tilt. On 60 random magnets with small cells, in the DFT code but with smearing, older PAW data and coarser k-meshes, the spin–orbit part in its multicollinear form, which we trust less, differed from the projected form's by a median of 21%, and had the other sign for 6. In the projected form, second variation came within 10% of self-consistent runs for 56 of the 58 of those that had both."}, "notes": ["The anisotropy field is 2K/M, the magnetic hardness is √(K/μ₀M²), and the bound on the energy product is for a coercivity as large as that field.", "The anisotropy is for 0 K, and includes the dipolar energy. We haven't tested the orbital moments against measurements.", "An element's sites are numbered as they come in the structure.", "The remaining notes are on the crystal's structure and ground state.", "r²SCAN puts the magnetic metals Cr, Fe and Co too low in energy beside many of their compounds, so one that has been made can seem unstable, most of all where that element is among its competing phases.", "r²SCAN can give a metal moments that are too large, or that the real one lacks, and can choose the wrong order."], "values": {"anisotropy_constant_MJ_per_m3": 0.8, "anisotropy_energy_meV_per_magnetic_atom": 0.07, "easy_axis": "b", "hard_axis": "a", "direction_is_clear_of_the_k_point_error": true, "anisotropy_field_T": 1.9, "magnetic_hardness_parameter": 0.93, "bound_on_the_energy_product_kJ_per_m3": 234, "spin_magnetisation_T": 1.08, "orbital_moments_μB": {"spins along b": {"Nb": -0.002, "Co1": 0.037, "Co2": 0.074, "Co3": 0.072}, "spins along c": {"Nb": -0.012, "Co1": 0.037, "Co2": 0.065, "Co3": 0.063}}}, "structure": {"cell": {"a": 3.564, "b": 11.013, "c": 3.577}, "sites": [["Nb", "2a", 0, 0, 0], ["Co", "2c", 0.5, 0, 0.5], ["Co", "4i", 0, 0.3244, 0], ["Co", "4j", 0, 0.1749, 0.5]], "relaxed_in": "r²SCAN", "starting_structure": "a calculated one from the Alexandria database"}, "ground_state": {"method": "r²SCAN", "program": "dft", "energy_above_hull_meV_per_atom": 77, "magnetic_order": "ferromagnetic"}, "notes_on_the_results": {"notes": ["Spin–orbit coupling is added to the collinear state by second variation. In r²SCAN the spin moments within atomic spheres are Nb −0.36, Co1 0.94, Co2 1.78, Co3 1.56 μB. The magnetic atoms are taken to be those of Co1, Co2 and Co3.", "The easiest direction is b. Spins along c cost 0.070 meV per magnetic atom more, and along a, the hardest, 0.077. The barrier between the first two is K = 0.80 MJ/m³, to within about 0.07 from the k-points and how they are summed.", "In meV per magnetic atom, the energy along c less that along b is made of +0.070 from spin–orbit coupling in second variation with smearing, +0.013 from removing the smearing and −0.012 from the dipolar fields between the atoms (without a sample's shape). Half the change in each element's spin–orbit energy is Nb −0.016, Co +0.083. That splits what two elements cause together equally between them, and would add up to the first part if second order were exact.", "Orbital moments are means over a site's atoms, projected on orthogonalised (Löwdin) atomic orbitals, in second variation, and positive where parallel to the atom's spin.", "The dipolar part is summed over the spin density of the run without spin–orbit coupling. It leaves out each atom's field on itself, taking an atom to be all the points that lie nearest to it. With touching spheres as the atoms, it would be −0.013 meV per magnetic atom, in place of −0.012.", "In its projected form, r²SCAN sees the spin density only along the direction that is being tested, so a tilt of the spins away from that direction has no exchange field.", "The finest k-mesh has 15,552 points. The directions' energies are summed on it by tetrahedra, which have no smearing but converge more slowly with the k-mesh. The density, the spin and orbital moments and the elements' shares have a Gaussian smearing of 0.1 eV. The PAW data and the cutoff, of 561 eV, are the defaults of the DFT code."]}, "run_times": {"this_property": ["r²SCAN single point (6 atoms, 576 k-points, spin-polarised): 24 s on 4 vCPUs (Intel Xeon).", "NumPy and SciPy, dipolar sum over the spin density: 3 s on 4 vCPUs (Intel Xeon).", "r²SCAN single point with force-theorem magnetic anisotropy, continued from the converged state, 2 runs (6 atoms, 576 k-points, spin-polarised): 3.0 min (4,608-point k-mesh for the non-self-consistent bands) and 6.2 min (15,552-point k-mesh for the non-self-consistent bands) on 4 vCPUs (Intel Xeon).", "Together these used 39 vCPU-minutes."]}}